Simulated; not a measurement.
{"material": "amorphous Al₀.₆P₀.₄O₁.₁₆N₀.₅ on 4H-SiC", "family": "amorphous insulators on GaN and silicon carbide", "design": {"channel": "4H-SiC", "host": "Al", "guest": "P", "share": 0.4, "nitrogen": 0.3}, "what": "one periodic stack of amorphous Al₀.₆P₀.₄O₁.₁₆N₀.₅ and 4H-SiC(0001), with two interfaces", "formula": "Al27C120H24N25O60P18Si120", "method": "Quenched from the melt with the learned potential PET-MAD, and partly relaxed in r²SCAN with the channel's inner planes held. The barriers use this stack's line-up, HSE06 edges for the channel, and dielectric-dependent PBE0 edges for the vibrating glass. The channel is two mirrored halves, whose backs are capped with hydrogen and face each other across a gap.", "check_against_measurements": {"summary": "Barriers for holes were compared with 18 photoemission values from three groups, mostly of simple oxides on GaN. A change of insulator within one group's values was 0.63 eV off, against 1.03 eV for predicting no change, but among the metal oxides alone it was hardly better than predicting no change. Barriers for electrons failed the same check (1.6 eV off, no better than no change), and oxynitrides, the interface's own dipole and the other properties are unchecked.", "properties": {"barrier for holes": {"bar": "missed, with an error in a change of 0.63 eV, where 0.5 was allowed and predicting no change gives 1.03", "least_change_taken_as_resolved": "0.65 eV"}}, "failed": {"barrier for electrons": "an error in a change of 1.63 eV, against a bar of 0.50 and 1.60 for predicting no change"}}, "known_limit": "Against 12 measured cases on GaN and SiC, ten of this method's conduction edges were within about 0.8 eV, as often high as low. MgO's was about 3 eV too low, and that of an oxide of Al and Ti 1.5 eV too high. So a change in the barrier for electrons between insulators was no better than predicting none.", "caveats": ["By our own rule, a cell is partly crystallised if its cations' strongest Bragg peak is over half a perfect crystal's. Glassy ones have 0.15 to 0.4 of it, and some lie between.", "The hybrid's gaps of these glasses can miss those of real films by about 2 eV either way. Silica's is 9.9 eV against a measured 8.9 (Afanas'ev and Stesmans, 2000), and MgO's barriers on GaN are 2.3 eV for holes and 0.1 for electrons, against a measured 1.2 and 2.8 (Supardan and colleagues, 2019)."], "against_photoemission": "This very pair wasn't compared. In the check's Al₂O₃ on 4H-SiC, the insulator's conduction edge over the channel's valence edge is 0.82 eV below one group's measured value, and the barrier for holes is 0.71 eV above one group's measured value. Nitrogen moves the valence edge, and this design may miss by another amount.", "quench_ps": 13.8, "partly_crystallised": false, "strongest_bragg_peak_of_the_cations": 0.163, "barriers_ev": {"electrons": 2.632, "holes": 0.978}, "r2scan_gap_at_one_k_point_ev": 0.006, "largest_force_left_ev_angstrom": 0.081, "structure_from_learned_potential": {"lattice_angstrom": [[9.228, 5.328, 0.0], [-9.228, 5.328, 0.0], [0.0, 0.0, 46.834]], "sites_fractional": [["Si", 0.0052, 0.4994, 0.5864], ["Si", 0.1728, 0.846, 0.5883], ["Si", 0.002, 0.0016, 0.5864], ["Si", 0.1675, 0.3328, 0.5851], ["Si", 0.3423, 0.6825, 0.5858], ["Si", 0.3379, 0.1694, 0.5854], ["Si", 0.5032, 0.5032, 0.586], ["Si", 0.6695, 0.8325, 0.5855], ["Si", 0.5133, 0.0079, 0.5836], ["Si", 0.6704, 0.3326, 0.5857], ["Si", 0.839, 0.6732, 0.5871], ["Si", 0.8391, 0.1704, 0.5834], ["C", 0.1694, 0.6723, 0.5744], ["C", 0.3415, 0.0027, 0.5721], ["C", 0.1695, 0.1687, 0.5715], ["C", 0.3364, 0.5064, 0.5736], ["C", 0.5074, 0.8389, 0.5704], ["C", 0.5059, 0.338, 0.5725], ["C", 0.669, 0.667, 0.5718], ["C", 0.8347, 0.0012, 0.5721], ["C", 0.6738, 0.1729, 0.5703], ["C", 0.8376, 0.5013, 0.5738], ["C", 0.0052, 0.8367, 0.5718], ["C", 0.0045, 0.336, 0.5706], ["Si", 0.1667, 0.668, 0.5325], ["Si", 0.3339, 0.9997, 0.5318], ["Si", 0.1667, 0.1664, 0.5317], ["Si", 0.334, 0.5014, 0.5321], ["Si", 0.5012, 0.834, 0.5309], ["Si", 0.5013, 0.3344, 0.5318], ["Si", 0.6672, 0.6668, 0.5318], ["Si", 0.8335, 0.9997, 0.5316], ["Si", 0.6675, 0.1677, 0.5306], ["Si", 0.834, 0.5003, 0.5323], ["Si", 0.0012, 0.834, 0.5321], ["Si", 0.0007, 0.3337, 0.531], ["C", 0.1667, 0.5, 0.5181], ["C", 0.3333, 0.8333, 0.5181], ["C", 0.1667, 1.0, 0.5181], ["C", 0.3333, 0.3333, 0.5181], ["C", 0.5, 0.6667, 0.5181], ["C", 0.5, 0.1667, 0.5181], ["C", 0.6667, 0.5, 0.5181], ["C", 0.8333, 0.8333, 0.5181], ["C", 0.6667, 1.0, 0.5181], ["C", 0.8333, 0.3333, 0.5181], ["C", 0.0, 0.6667, 0.5181], ["C", 0.0, 0.1667, 0.5181], ["Si", 0.1667, 0.5, 0.4776], ["Si", 0.3333, 0.8333, 0.4776], ["Si", 0.1667, 1.0, 0.4776], ["Si", 0.3333, 0.3333, 0.4776], ["Si", 0.5, 0.6667, 0.4776], ["Si", 0.5, 0.1667, 0.4776], ["Si", 0.6667, 0.5, 0.4776], ["Si", 0.8333, 0.8333, 0.4776], ["Si", 0.6667, 1.0, 0.4776], ["Si", 0.8333, 0.3333, 0.4776], ["Si", 0.0, 0.6667, 0.4776], ["Si", 0.0, 0.1667, 0.4776], ["C", 0.1667, 0.6667, 0.4641], ["C", 0.3333, 0.0, 0.4641], ["C", 0.1667, 0.1667, 0.4641], ["C", 0.3333, 0.5, 0.4641], ["C", 0.5, 0.8333, 0.4641], ["C", 0.5, 0.3333, 0.4641], ["C", 0.6667, 0.6667, 0.4641], ["C", 0.8333, 0.0, 0.4641], ["C", 0.6667, 0.1667, 0.4641], ["C", 0.8333, 0.5, 0.4641], ["C", 0.0, 0.8333, 0.4641], ["C", 0.0, 0.3333, 0.4641], ["Si", 0.1667, 0.6667, 0.4238], ["Si", 0.3333, 0.0, 0.4238], ["Si", 0.1667, 0.1667, 0.4238], ["Si", 0.3333, 0.5, 0.4238], ["Si", 0.5, 0.8333, 0.4238], ["Si", 0.5, 0.3333, 0.4238], ["Si", 0.6667, 0.6667, 0.4238], ["Si", 0.8333, 0.0, 0.4238], ["Si", 0.6667, 0.1667, 0.4238], ["Si", 0.8333, 0.5, 0.4238], ["Si", 0.0, 0.8333, 0.4238], ["Si", 0.0, 0.3333, 0.4238], ["C", 1.0, 0.5, 0.4105], ["C", 0.1667, 0.8333, 0.4105], ["C", 0.0, 0.0, 0.4105], ["C", 0.1667, 0.3333, 0.4105], ["C", 0.3333, 0.6667, 0.4105], ["C", 0.3333, 0.1667, 0.4105], ["C", 0.5, 0.5, 0.4105], ["C", 0.6667, 0.8333, 0.4105], ["C", 0.5, 1.0, 0.4105], ["C", 0.6667, 0.3333, 0.4105], ["C", 0.8333, 0.6667, 0.4105], ["C", 0.8333, 0.1667, 0.4105], ["Si", 1.0, 0.5, 0.3701], ["Si", 0.1667, 0.8333, 0.3701], ["Si", 0.0, 0.0, 0.3701], ["Si", 0.1667, 0.3333, 0.3701], ["Si", 0.3333, 0.6667, 0.3701], ["Si", 0.3333, 0.1667, 0.3701], ["Si", 0.5, 0.5, 0.3701], ["Si", 0.6667, 0.8333, 0.3701], ["Si", 0.5, 1.0, 0.3701], ["Si", 0.6667, 0.3333, 0.3701], ["Si", 0.8333, 0.6667, 0.3701], ["Si", 0.8333, 0.1667, 0.3701], ["C", 0.1667, 0.6667, 0.3566], ["C", 0.3333, 0.0, 0.3566], ["C", 0.1667, 0.1667, 0.3566], ["C", 0.3333, 0.5, 0.3566], ["C", 0.5, 0.8333, 0.3566], ["C", 0.5, 0.3333, 0.3566], ["C", 0.6667, 0.6667, 0.3566], ["C", 0.8333, 0.0, 0.3566], ["C", 0.6667, 0.1667, 0.3566], ["C", 0.8333, 0.5, 0.3566], ["C", 0.0, 0.8333, 0.3566], ["C", 0.0, 0.3333, 0.3566], ["H", 0.1667, 0.6667, 0.3338], ["H", 0.3333, 0.0, 0.3338], ["H", 0.1667, 0.1667, 0.3338], ["H", 0.3333, 0.5, 0.3338], ["H", 0.5, 0.8333, 0.3338], ["H", 0.5, 0.3333, 0.3338], ["H", 0.6667, 0.6667, 0.3338], ["H", 0.8333, 0.0, 0.3338], ["H", 0.6667, 0.1667, 0.3338], ["H", 0.8333, 0.5, 0.3338], ["H", 0.0, 0.8333, 0.3338], ["H", 0.0, 0.3333, 0.3338], ["Si", 0.9964, 0.5027, 0.9997], ["Si", 0.1617, 0.8298, 0.9959], ["Si", 0.9953, 0.0057, 0.9986], ["Si", 0.1689, 0.3382, 0.0004], ["Si", 0.3275, 0.6681, 0.0008], ["Si", 0.3281, 0.1648, 0.001], ["Si", 0.4961, 0.5038, 0.9993], ["Si", 0.6545, 0.8327, 0.9993], ["Si", 0.4907, 0.9965, 0.999], ["Si", 0.6621, 0.3346, 0.0076], ["Si", 0.8242, 0.6723, 0.9971], ["Si", 0.8323, 0.1763, 0.9972], ["C", 0.1604, 0.6667, 0.0137], ["C", 0.3265, 0.9989, 0.0132], ["C", 0.1628, 0.1671, 0.0136], ["C", 0.3333, 0.5035, 0.0142], ["C", 0.4944, 0.8347, 0.0143], ["C", 0.4954, 0.3358, 0.0136], ["C", 0.6612, 0.669, 0.0133], ["C", 0.8265, 0.0035, 0.0112], ["C", 0.663, 0.1675, 0.0129], ["C", 0.8289, 0.5045, 0.0125], ["C", 0.995, 0.8358, 0.0108], ["C", 0.9986, 0.3363, 0.0129], ["Si", 0.1659, 0.667, 0.0534], ["Si", 0.331, 0.9984, 0.0532], ["Si", 0.1653, 0.1657, 0.0537], ["Si", 0.3337, 0.5012, 0.0539], ["Si", 0.4989, 0.8333, 0.0538], ["Si", 0.4987, 0.3339, 0.0547], ["Si", 0.6657, 0.6677, 0.0534], ["Si", 0.8322, 0.0007, 0.0527], ["Si", 0.6662, 0.1658, 0.054], ["Si", 0.8336, 0.5021, 0.054], ["Si", 0.9995, 0.8342, 0.0523], ["Si", 0.0003, 0.3339, 0.0533], ["C", 0.1667, 0.5, 0.0671], ["C", 0.3333, 0.8333, 0.0671], ["C", 0.1667, 1.0, 0.0671], ["C", 0.3333, 0.3333, 0.0671], ["C", 0.5, 0.6667, 0.0671], ["C", 0.5, 0.1667, 0.0671], ["C", 0.6667, 0.5, 0.0671], ["C", 0.8333, 0.8333, 0.0671], ["C", 0.6667, 1.0, 0.0671], ["C", 0.8333, 0.3333, 0.0671], ["C", 0.0, 0.6667, 0.0671], ["C", 0.0, 0.1667, 0.0671], ["Si", 0.1667, 0.5, 0.1075], ["Si", 0.3333, 0.8333, 0.1075], ["Si", 0.1667, 1.0, 0.1075], ["Si", 0.3333, 0.3333, 0.1075], ["Si", 0.5, 0.6667, 0.1075], ["Si", 0.5, 0.1667, 0.1075], ["Si", 0.6667, 0.5, 0.1075], ["Si", 0.8333, 0.8333, 0.1075], ["Si", 0.6667, 1.0, 0.1075], ["Si", 0.8333, 0.3333, 0.1075], ["Si", 0.0, 0.6667, 0.1075], ["Si", 0.0, 0.1667, 0.1075], ["C", 0.1667, 0.6667, 0.121], ["C", 0.3333, 0.0, 0.121], ["C", 0.1667, 0.1667, 0.121], ["C", 0.3333, 0.5, 0.121], ["C", 0.5, 0.8333, 0.121], ["C", 0.5, 0.3333, 0.121], ["C", 0.6667, 0.6667, 0.121], ["C", 0.8333, 0.0, 0.121], ["C", 0.6667, 0.1667, 0.121], ["C", 0.8333, 0.5, 0.121], ["C", 0.0, 0.8333, 0.121], ["C", 0.0, 0.3333, 0.121], ["Si", 0.1667, 0.6667, 0.1613], ["Si", 0.3333, 0.0, 0.1613], ["Si", 0.1667, 0.1667, 0.1613], ["Si", 0.3333, 0.5, 0.1613], ["Si", 0.5, 0.8333, 0.1613], ["Si", 0.5, 0.3333, 0.1613], ["Si", 0.6667, 0.6667, 0.1613], ["Si", 0.8333, 0.0, 0.1613], ["Si", 0.6667, 0.1667, 0.1613], ["Si", 0.8333, 0.5, 0.1613], ["Si", 0.0, 0.8333, 0.1613], ["Si", 0.0, 0.3333, 0.1613], ["C", 1.0, 0.5, 0.1746], ["C", 0.1667, 0.8333, 0.1746], ["C", 0.0, 0.0, 0.1746], ["C", 0.1667, 0.3333, 0.1746], ["C", 0.3333, 0.6667, 0.1746], ["C", 0.3333, 0.1667, 0.1746], ["C", 0.5, 0.5, 0.1746], ["C", 0.6667, 0.8333, 0.1746], ["C", 0.5, 1.0, 0.1746], ["C", 0.6667, 0.3333, 0.1746], ["C", 0.8333, 0.6667, 0.1746], ["C", 0.8333, 0.1667, 0.1746], ["Si", 1.0, 0.5, 0.215], ["Si", 0.1667, 0.8333, 0.215], ["Si", 0.0, 0.0, 0.215], ["Si", 0.1667, 0.3333, 0.215], ["Si", 0.3333, 0.6667, 0.215], ["Si", 0.3333, 0.1667, 0.215], ["Si", 0.5, 0.5, 0.215], ["Si", 0.6667, 0.8333, 0.215], ["Si", 0.5, 1.0, 0.215], ["Si", 0.6667, 0.3333, 0.215], ["Si", 0.8333, 0.6667, 0.215], ["Si", 0.8333, 0.1667, 0.215], ["C", 0.1667, 0.6667, 0.2285], ["C", 0.3333, 0.0, 0.2285], ["C", 0.1667, 0.1667, 0.2285], ["C", 0.3333, 0.5, 0.2285], ["C", 0.5, 0.8333, 0.2285], ["C", 0.5, 0.3333, 0.2285], ["C", 0.6667, 0.6667, 0.2285], ["C", 0.8333, 0.0, 0.2285], ["C", 0.6667, 0.1667, 0.2285], ["C", 0.8333, 0.5, 0.2285], ["C", 0.0, 0.8333, 0.2285], ["C", 0.0, 0.3333, 0.2285], ["H", 0.1667, 0.6667, 0.2514], ["H", 0.3333, 0.0, 0.2514], ["H", 0.1667, 0.1667, 0.2514], ["H", 0.3333, 0.5, 0.2514], ["H", 0.5, 0.8333, 0.2514], ["H", 0.5, 0.3333, 0.2514], ["H", 0.6667, 0.6667, 0.2514], ["H", 0.8333, 0.0, 0.2514], ["H", 0.6667, 0.1667, 0.2514], ["H", 0.8333, 0.5, 0.2514], ["H", 0.0, 0.8333, 0.2514], ["H", 0.0, 0.3333, 0.2514], ["O", 0.0547, 0.6255, 0.7385], ["O", 0.6681, 0.1999, 0.806], ["O", 0.9012, 0.938, 0.7639], ["O", 0.3234, 0.672, 0.9662], ["Al", 0.3212, 0.3301, 0.9451], ["O", 0.6711, 0.2963, 0.6217], ["O", 0.3539, 0.4365, 0.9129], ["O", 0.1863, 0.4082, 0.7134], ["N", 0.836, 0.579, 0.707], ["N", 0.0138, 0.0202, 0.8587], ["N", 0.9162, 0.0768, 0.9121], ["P", 0.0965, 0.5009, 0.7946], ["Al", 0.4722, 0.8351, 0.942], ["O", 0.5458, 0.273, 0.9306], ["Al", 0.2266, 0.5568, 0.6884], ["N", 0.4075, 0.0599, 0.6629], ["Al", 0.5859, 0.8347, 0.8867], ["P", 0.868, 0.2323, 0.6899], ["N", 0.7025, 0.6656, 0.7692], ["Al", 0.2386, 0.5079, 0.906], ["O", 0.3346, 0.7942, 0.7579], ["Al", 0.3262, 0.4101, 0.6454], ["O", 0.4379, 0.7526, 0.8614], ["O", 0.4136, 0.1083, 0.7964], ["Al", 0.9074, 0.3502, 0.9386], ["N", 0.7092, 0.1783, 0.6707], ["O", 0.1926, 0.5406, 0.8715], ["O", 0.0103, 0.4709, 0.6217], ["N", 0.2404, 0.8905, 0.8603], ["O", 0.3444, 0.7005, 0.7101], ["O", 0.6785, 0.6485, 0.6756], ["O", 0.4996, 0.5068, 0.6218], ["O", 0.985, 0.9895, 0.6202], ["O", 0.5582, 0.3537, 0.819], ["O", 0.9893, 0.031, 0.9636], ["N", 0.6189, 0.7016, 0.9081], ["O", 0.4895, 0.4997, 0.7387], ["Al", 0.2349, 0.7329, 0.8799], ["P", 0.2702, 0.0832, 0.7801], ["O", 0.182, 0.1727, 0.9262], ["O", 0.435, 0.4886, 0.8562], ["P", 0.2952, 0.455, 0.7847], ["O", 0.8089, 0.816, 0.7159], ["O", 0.7584, 0.0802, 0.7592], ["Al", 0.0244, 0.1045, 0.7819], ["N", 0.2251, 0.4951, 0.8134], ["O", 0.313, 0.2129, 0.7606], ["N", 0.5681, 0.0187, 0.6204], ["N", 0.1491, 0.3262, 0.6216], ["P", 0.5255, 0.8526, 0.6339], ["P", 0.6339, 0.3067, 0.9019], ["O", 0.1948, 0.3438, 0.9669], ["O", 0.5229, 0.8688, 0.6657], ["O", 0.4957, 0.4969, 0.9638], ["O", 0.8367, 0.2072, 0.9634], ["P", 0.852, 0.7859, 0.78], ["Al", 0.4815, 0.3471, 0.8523], ["Al", 0.6668, 0.6559, 0.6387], ["Al", 0.428, 0.0972, 0.9443], ["Al", 0.8596, 0.9667, 0.8317], ["Al", 0.5219, 0.5276, 0.8923], ["Al", 0.1423, 0.7592, 0.7654], ["N", 0.8346, 0.6853, 0.6225], ["O", 0.789, 0.3517, 0.912], ["N", 0.4858, 0.9903, 0.9638], ["Al", 0.3805, 0.0485, 0.8792], ["N", 0.1596, 0.808, 0.9608], ["N", 0.6037, 0.4161, 0.8839], ["O", 0.3193, 0.6964, 0.9166], ["Al", 0.3555, 0.1826, 0.6834], ["O", 0.0413, 0.2165, 0.7508], ["O", 0.8395, 0.0926, 0.7043], ["N", 0.8489, 0.1968, 0.6211], ["O", 0.4437, 0.61, 0.7811], ["N", 0.1746, 0.8767, 0.6246], ["Al", 0.6498, 0.6754, 0.9449], ["Al", 0.8074, 0.1858, 0.7888], ["Al", 0.1393, 0.8594, 0.9249], ["O", 0.5598, 0.9352, 0.912], ["O", 0.3449, 0.1822, 0.9662], ["Al", 0.994, 0.8501, 0.6397], ["O", 0.8376, 0.8208, 0.8117], ["P", 0.9672, 0.5538, 0.7116], ["O", 0.1777, 0.0473, 0.6636], ["O", 0.5065, 0.9622, 0.7195], ["N", 0.6412, 0.81, 0.6226], ["O", 0.794, 0.6706, 0.9633], ["P", 0.2804, 0.035, 0.641], ["O", 0.3681, 0.3394, 0.6731], ["O", 0.9417, 0.3764, 0.7966], ["O", 0.9501, 0.8057, 0.6754], ["O", 0.6229, 0.8081, 0.9644], ["O", 0.9698, 0.7506, 0.7767], ["N", 0.9972, 0.3141, 0.6678], ["P", 0.5607, 0.6434, 0.7557], ["O", 0.0076, 0.9069, 0.9207], ["P", 0.4321, 0.8089, 0.7331], ["N", 0.1619, 0.4763, 0.7641], ["P", 0.0758, 0.3617, 0.7369], ["O", 0.6004, 0.3249, 0.7678], ["Al", 0.7711, 0.9551, 0.7355], ["O", 0.5705, 0.1662, 0.8838], ["N", 0.9227, 0.3606, 0.7197], ["Al", 0.1773, 0.0156, 0.8441], ["P", 0.8187, 0.7127, 0.6944], ["O", 0.9057, 0.1132, 0.808], ["N", 0.573, 0.7886, 0.7415], ["O", 0.3732, 0.749, 0.6196], ["O", 0.4602, 0.216, 0.7133], ["Al", 0.3344, 0.5773, 0.8472], ["Al", 0.1529, 0.6383, 0.9422], ["O", 0.0847, 0.4447, 0.926], ["P", 0.9006, 0.0157, 0.881], ["N", 0.1565, 0.0725, 0.8038], ["Al", 0.4792, 0.3258, 0.741], ["O", 0.307, 0.5506, 0.658], ["O", 0.1166, 0.6504, 0.797], ["P", 0.0287, 0.0525, 0.9309], ["O", 0.0734, 0.5871, 0.6867], ["N", 0.3426, 0.1725, 0.6203], ["O", 0.3391, 0.1707, 0.8585], ["O", 0.3138, 0.0086, 0.9152], ["N", 0.7523, 0.9522, 0.8642], ["O", 0.2211, 0.9504, 0.7618], ["Al", 0.5198, 0.0198, 0.6842], ["O", 0.0984, 0.6989, 0.9079], ["P", 0.0114, 0.33, 0.6345], ["P", 0.5676, 0.254, 0.7969], ["P", 0.6969, 0.1764, 0.6357], ["O", 0.9843, 0.5059, 0.965]]}, "structure_after_r2scan": {"lattice_angstrom": [[9.228, 5.328, 0.0], [-9.228, 5.328, 0.0], [0.0, 0.0, 46.834]], "sites_fractional": [["Si", 0.0047, 0.496, 0.5863], ["Si", 0.1703, 0.8406, 0.5876], ["Si", 0.9995, 0.9968, 0.5865], ["Si", 0.1669, 0.3299, 0.585], ["Si", 0.3411, 0.679, 0.5856], ["Si", 0.3366, 0.1646, 0.5852], ["Si", 0.5012, 0.4993, 0.5857], ["Si", 0.6678, 0.8283, 0.5855], ["Si", 0.512, 0.0039, 0.5835], ["Si", 0.6698, 0.3287, 0.5857], ["Si", 0.8355, 0.6672, 0.5865], ["Si", 0.8385, 0.1674, 0.583], ["C", 0.1683, 0.6689, 0.5743], ["C", 0.3401, 0.9992, 0.5722], ["C", 0.1684, 0.1649, 0.5719], ["C", 0.3353, 0.5036, 0.5736], ["C", 0.5065, 0.8358, 0.5704], ["C", 0.5045, 0.3338, 0.5729], ["C", 0.6672, 0.6634, 0.5716], ["C", 0.8337, 0.998, 0.5723], ["C", 0.6726, 0.1694, 0.5703], ["C", 0.8369, 0.4976, 0.5738], ["C", 0.003, 0.8329, 0.5718], ["C", 0.004, 0.3334, 0.5706], ["Si", 0.1664, 0.6672, 0.5324], ["Si", 0.3339, 0.9991, 0.5317], ["Si", 0.1666, 0.1657, 0.5317], ["Si", 0.3338, 0.5011, 0.5321], ["Si", 0.5012, 0.8336, 0.5308], ["Si", 0.5013, 0.3337, 0.5318], ["Si", 0.6666, 0.6661, 0.5316], ["Si", 0.8331, 0.999, 0.5316], ["Si", 0.6674, 0.1672, 0.5306], ["Si", 0.8339, 0.4994, 0.5323], ["Si", 0.0008, 0.8333, 0.532], ["Si", 0.0007, 0.3333, 0.5309], ["C", 0.1667, 0.5, 0.5181], ["C", 0.3333, 0.8333, 0.5181], ["C", 0.1667, 1.0, 0.5181], ["C", 0.3333, 0.3333, 0.5181], ["C", 0.5, 0.6667, 0.5181], ["C", 0.5, 0.1667, 0.5181], ["C", 0.6667, 0.5, 0.5181], ["C", 0.8333, 0.8333, 0.5181], ["C", 0.6667, 1.0, 0.5181], ["C", 0.8333, 0.3333, 0.5181], ["C", 0.0, 0.6667, 0.5181], ["C", 0.0, 0.1667, 0.5181], ["Si", 0.1667, 0.5, 0.4776], ["Si", 0.3333, 0.8333, 0.4776], ["Si", 0.1667, 1.0, 0.4776], ["Si", 0.3333, 0.3333, 0.4776], ["Si", 0.5, 0.6667, 0.4776], ["Si", 0.5, 0.1667, 0.4776], ["Si", 0.6667, 0.5, 0.4776], ["Si", 0.8333, 0.8333, 0.4776], ["Si", 0.6667, 1.0, 0.4776], ["Si", 0.8333, 0.3333, 0.4776], ["Si", 0.0, 0.6667, 0.4776], ["Si", 0.0, 0.1667, 0.4776], ["C", 0.1667, 0.6667, 0.4641], ["C", 0.3333, 0.0, 0.4641], ["C", 0.1667, 0.1667, 0.4641], ["C", 0.3333, 0.5, 0.4641], ["C", 0.5, 0.8333, 0.4641], ["C", 0.5, 0.3333, 0.4641], ["C", 0.6667, 0.6667, 0.4641], ["C", 0.8333, 0.0, 0.4641], ["C", 0.6667, 0.1667, 0.4641], ["C", 0.8333, 0.5, 0.4641], ["C", 0.0, 0.8333, 0.4641], ["C", 0.0, 0.3333, 0.4641], ["Si", 0.1667, 0.6667, 0.4238], ["Si", 0.3333, 0.0, 0.4238], ["Si", 0.1667, 0.1667, 0.4238], ["Si", 0.3333, 0.5, 0.4238], ["Si", 0.5, 0.8333, 0.4238], ["Si", 0.5, 0.3333, 0.4238], ["Si", 0.6667, 0.6667, 0.4238], ["Si", 0.8333, 0.0, 0.4238], ["Si", 0.6667, 0.1667, 0.4238], ["Si", 0.8333, 0.5, 0.4238], ["Si", 0.0, 0.8333, 0.4238], ["Si", 0.0, 0.3333, 0.4238], ["C", 1.0, 0.5, 0.4105], ["C", 0.1667, 0.8333, 0.4105], ["C", 0.0, 0.0, 0.4105], ["C", 0.1667, 0.3333, 0.4105], ["C", 0.3333, 0.6667, 0.4105], ["C", 0.3333, 0.1667, 0.4105], ["C", 0.5, 0.5, 0.4105], ["C", 0.6667, 0.8333, 0.4105], ["C", 0.5, 1.0, 0.4105], ["C", 0.6667, 0.3333, 0.4105], ["C", 0.8333, 0.6667, 0.4105], ["C", 0.8333, 0.1667, 0.4105], ["Si", 1.0, 0.5, 0.3701], ["Si", 0.1667, 0.8333, 0.3701], ["Si", 0.0, 0.0, 0.3701], ["Si", 0.1667, 0.3333, 0.3701], ["Si", 0.3333, 0.6667, 0.3701], ["Si", 0.3333, 0.1667, 0.3701], ["Si", 0.5, 0.5, 0.3701], ["Si", 0.6667, 0.8333, 0.3701], ["Si", 0.5, 1.0, 0.3701], ["Si", 0.6667, 0.3333, 0.3701], ["Si", 0.8333, 0.6667, 0.3701], ["Si", 0.8333, 0.1667, 0.3701], ["C", 0.1667, 0.6667, 0.3566], ["C", 0.3333, 0.0, 0.3566], ["C", 0.1667, 0.1667, 0.3566], ["C", 0.3333, 0.5, 0.3566], ["C", 0.5, 0.8333, 0.3566], ["C", 0.5, 0.3333, 0.3566], ["C", 0.6667, 0.6667, 0.3566], ["C", 0.8333, 0.0, 0.3566], ["C", 0.6667, 0.1667, 0.3566], ["C", 0.8333, 0.5, 0.3566], ["C", 0.0, 0.8333, 0.3566], ["C", 0.0, 0.3333, 0.3566], ["H", 0.1667, 0.6667, 0.3338], ["H", 0.3333, 0.0, 0.3338], ["H", 0.1667, 0.1667, 0.3338], ["H", 0.3333, 0.5, 0.3338], ["H", 0.5, 0.8333, 0.3338], ["H", 0.5, 0.3333, 0.3338], ["H", 0.6667, 0.6667, 0.3338], ["H", 0.8333, 0.0, 0.3338], ["H", 0.6667, 0.1667, 0.3338], ["H", 0.8333, 0.5, 0.3338], ["H", 0.0, 0.8333, 0.3338], ["H", 0.0, 0.3333, 0.3338], ["Si", 0.9978, 0.5017, 0.9999], ["Si", 0.1637, 0.8293, 0.9965], ["Si", 0.9959, 0.0044, 0.9985], ["Si", 0.1695, 0.3366, 0.0004], ["Si", 0.3283, 0.6663, 0.0011], ["Si", 0.3299, 0.1647, 0.0011], ["Si", 0.4969, 0.5023, 0.9996], ["Si", 0.6558, 0.831, 0.9994], ["Si", 0.492, 0.995, 0.9993], ["Si", 0.6633, 0.3339, 0.007], ["Si", 0.8251, 0.6705, 0.9974], ["Si", 0.8333, 0.1753, 0.9973], ["C", 0.1616, 0.666, 0.0137], ["C", 0.3279, 0.9983, 0.0132], ["C", 0.1634, 0.1657, 0.0134], ["C", 0.3335, 0.5023, 0.0142], ["C", 0.4954, 0.8333, 0.0142], ["C", 0.4966, 0.3349, 0.0137], ["C", 0.6622, 0.668, 0.0133], ["C", 0.8273, 0.0022, 0.0109], ["C", 0.6633, 0.1662, 0.0128], ["C", 0.8302, 0.5035, 0.0123], ["C", 0.9964, 0.835, 0.0106], ["C", 0.9997, 0.3355, 0.0128], ["Si", 0.166, 0.6666, 0.0535], ["Si", 0.3313, 0.9985, 0.0533], ["Si", 0.1654, 0.1653, 0.0536], ["Si", 0.3338, 0.5011, 0.0539], ["Si", 0.499, 0.833, 0.0538], ["Si", 0.4991, 0.3338, 0.0546], ["Si", 0.6657, 0.6673, 0.0534], ["Si", 0.8323, 0.0004, 0.0526], ["Si", 0.6661, 0.1657, 0.054], ["Si", 0.8335, 0.5014, 0.054], ["Si", 0.9997, 0.834, 0.0523], ["Si", 0.0006, 0.3337, 0.0532], ["C", 0.1667, 0.5, 0.0671], ["C", 0.3333, 0.8333, 0.0671], ["C", 0.1667, 1.0, 0.0671], ["C", 0.3333, 0.3333, 0.0671], ["C", 0.5, 0.6667, 0.0671], ["C", 0.5, 0.1667, 0.0671], ["C", 0.6667, 0.5, 0.0671], ["C", 0.8333, 0.8333, 0.0671], ["C", 0.6667, 1.0, 0.0671], ["C", 0.8333, 0.3333, 0.0671], ["C", 0.0, 0.6667, 0.0671], ["C", 0.0, 0.1667, 0.0671], ["Si", 0.1667, 0.5, 0.1075], ["Si", 0.3333, 0.8333, 0.1075], ["Si", 0.1667, 1.0, 0.1075], ["Si", 0.3333, 0.3333, 0.1075], ["Si", 0.5, 0.6667, 0.1075], ["Si", 0.5, 0.1667, 0.1075], ["Si", 0.6667, 0.5, 0.1075], ["Si", 0.8333, 0.8333, 0.1075], ["Si", 0.6667, 1.0, 0.1075], ["Si", 0.8333, 0.3333, 0.1075], ["Si", 0.0, 0.6667, 0.1075], ["Si", 0.0, 0.1667, 0.1075], ["C", 0.1667, 0.6667, 0.121], ["C", 0.3333, 0.0, 0.121], ["C", 0.1667, 0.1667, 0.121], ["C", 0.3333, 0.5, 0.121], ["C", 0.5, 0.8333, 0.121], ["C", 0.5, 0.3333, 0.121], ["C", 0.6667, 0.6667, 0.121], ["C", 0.8333, 0.0, 0.121], ["C", 0.6667, 0.1667, 0.121], ["C", 0.8333, 0.5, 0.121], ["C", 0.0, 0.8333, 0.121], ["C", 0.0, 0.3333, 0.121], ["Si", 0.1667, 0.6667, 0.1613], ["Si", 0.3333, 0.0, 0.1613], ["Si", 0.1667, 0.1667, 0.1613], ["Si", 0.3333, 0.5, 0.1613], ["Si", 0.5, 0.8333, 0.1613], ["Si", 0.5, 0.3333, 0.1613], ["Si", 0.6667, 0.6667, 0.1613], ["Si", 0.8333, 0.0, 0.1613], ["Si", 0.6667, 0.1667, 0.1613], ["Si", 0.8333, 0.5, 0.1613], ["Si", 0.0, 0.8333, 0.1613], ["Si", 0.0, 0.3333, 0.1613], ["C", 1.0, 0.5, 0.1746], ["C", 0.1667, 0.8333, 0.1746], ["C", 0.0, 0.0, 0.1746], ["C", 0.1667, 0.3333, 0.1746], ["C", 0.3333, 0.6667, 0.1746], ["C", 0.3333, 0.1667, 0.1746], ["C", 0.5, 0.5, 0.1746], ["C", 0.6667, 0.8333, 0.1746], ["C", 0.5, 1.0, 0.1746], ["C", 0.6667, 0.3333, 0.1746], ["C", 0.8333, 0.6667, 0.1746], ["C", 0.8333, 0.1667, 0.1746], ["Si", 1.0, 0.5, 0.215], ["Si", 0.1667, 0.8333, 0.215], ["Si", 0.0, 0.0, 0.215], ["Si", 0.1667, 0.3333, 0.215], ["Si", 0.3333, 0.6667, 0.215], ["Si", 0.3333, 0.1667, 0.215], ["Si", 0.5, 0.5, 0.215], ["Si", 0.6667, 0.8333, 0.215], ["Si", 0.5, 1.0, 0.215], ["Si", 0.6667, 0.3333, 0.215], ["Si", 0.8333, 0.6667, 0.215], ["Si", 0.8333, 0.1667, 0.215], ["C", 0.1667, 0.6667, 0.2285], ["C", 0.3333, 0.0, 0.2285], ["C", 0.1667, 0.1667, 0.2285], ["C", 0.3333, 0.5, 0.2285], ["C", 0.5, 0.8333, 0.2285], ["C", 0.5, 0.3333, 0.2285], ["C", 0.6667, 0.6667, 0.2285], ["C", 0.8333, 0.0, 0.2285], ["C", 0.6667, 0.1667, 0.2285], ["C", 0.8333, 0.5, 0.2285], ["C", 0.0, 0.8333, 0.2285], ["C", 0.0, 0.3333, 0.2285], ["H", 0.1667, 0.6667, 0.2514], ["H", 0.3333, 0.0, 0.2514], ["H", 0.1667, 0.1667, 0.2514], ["H", 0.3333, 0.5, 0.2514], ["H", 0.5, 0.8333, 0.2514], ["H", 0.5, 0.3333, 0.2514], ["H", 0.6667, 0.6667, 0.2514], ["H", 0.8333, 0.0, 0.2514], ["H", 0.6667, 0.1667, 0.2514], ["H", 0.8333, 0.5, 0.2514], ["H", 0.0, 0.8333, 0.2514], ["H", 0.0, 0.3333, 0.2514], ["O", 0.0555, 0.6095, 0.739], ["O", 0.6692, 0.1818, 0.8058], ["O", 0.9011, 0.9203, 0.7636], ["O", 0.3245, 0.6698, 0.9664], ["Al", 0.3216, 0.3258, 0.9456], ["O", 0.6676, 0.2891, 0.6218], ["O", 0.3574, 0.4282, 0.9128], ["O", 0.1857, 0.3959, 0.7131], ["N", 0.8375, 0.567, 0.707], ["N", 0.0202, 0.0119, 0.8586], ["N", 0.9194, 0.0704, 0.9113], ["P", 0.0976, 0.4843, 0.7949], ["Al", 0.4755, 0.8273, 0.9425], ["O", 0.558, 0.2702, 0.931], ["Al", 0.2274, 0.5471, 0.6889], ["N", 0.4036, 0.0487, 0.6626], ["Al", 0.591, 0.8261, 0.8867], ["P", 0.8663, 0.2217, 0.6899], ["N", 0.7035, 0.6489, 0.7692], ["Al", 0.2401, 0.497, 0.9059], ["O", 0.3362, 0.7783, 0.7586], ["Al", 0.325, 0.4073, 0.6453], ["O", 0.4364, 0.7431, 0.8622], ["O", 0.416, 0.0948, 0.7963], ["Al", 0.9119, 0.3502, 0.9389], ["N", 0.7066, 0.1694, 0.6706], ["O", 0.1962, 0.5309, 0.8715], ["O", 0.0116, 0.4671, 0.6218], ["N", 0.2486, 0.8842, 0.8606], ["O", 0.3465, 0.6873, 0.7106], ["O", 0.6802, 0.6361, 0.6753], ["O", 0.4958, 0.4995, 0.6216], ["O", 0.9833, 0.9813, 0.6205], ["O", 0.5652, 0.3411, 0.8185], ["O", 0.9885, 0.0267, 0.9633], ["N", 0.6222, 0.6925, 0.9083], ["O", 0.4927, 0.4845, 0.7382], ["Al", 0.25, 0.7265, 0.8801], ["P", 0.2733, 0.0688, 0.7795], ["O", 0.1833, 0.1677, 0.9265], ["O", 0.4413, 0.4815, 0.856], ["P", 0.2961, 0.4371, 0.7846], ["O", 0.8113, 0.8041, 0.7153], ["O", 0.7623, 0.0661, 0.7589], ["Al", 0.0244, 0.0877, 0.7808], ["N", 0.2274, 0.4795, 0.8136], ["O", 0.3185, 0.1968, 0.7594], ["N", 0.568, 0.0135, 0.6206], ["N", 0.1483, 0.3215, 0.6217], ["P", 0.5228, 0.8469, 0.634], ["P", 0.6415, 0.3019, 0.9018], ["O", 0.1961, 0.3415, 0.9669], ["O", 0.5182, 0.8613, 0.6658], ["O", 0.4972, 0.4943, 0.9639], ["O", 0.8364, 0.2072, 0.9634], ["P", 0.8533, 0.7697, 0.7801], ["Al", 0.4894, 0.3419, 0.8514], ["Al", 0.6616, 0.6474, 0.6387], ["Al", 0.4322, 0.0977, 0.9441], ["Al", 0.8637, 0.9518, 0.8314], ["Al", 0.5256, 0.5179, 0.8922], ["Al", 0.143, 0.7431, 0.7657], ["N", 0.8275, 0.6755, 0.6219], ["O", 0.7984, 0.3517, 0.9112], ["N", 0.4831, 0.984, 0.9636], ["Al", 0.388, 0.0464, 0.8792], ["N", 0.1681, 0.8092, 0.9608], ["N", 0.6083, 0.4083, 0.8835], ["O", 0.3242, 0.6857, 0.9167], ["Al", 0.3613, 0.1819, 0.6828], ["O", 0.0443, 0.1996, 0.7494], ["O", 0.8383, 0.0806, 0.7035], ["N", 0.8488, 0.1941, 0.6207], ["O", 0.443, 0.5928, 0.7807], ["N", 0.1687, 0.8697, 0.6244], ["Al", 0.6507, 0.6687, 0.9455], ["Al", 0.8101, 0.1699, 0.7888], ["Al", 0.1462, 0.858, 0.9246], ["O", 0.5609, 0.9241, 0.9121], ["O", 0.3501, 0.1821, 0.966], ["Al", 0.9838, 0.8343, 0.6387], ["O", 0.8399, 0.805, 0.8119], ["P", 0.9683, 0.541, 0.7119], ["O", 0.1821, 0.0438, 0.6649], ["O", 0.5048, 0.949, 0.7199], ["N", 0.6366, 0.802, 0.6227], ["O", 0.7965, 0.6679, 0.9634], ["P", 0.2737, 0.0229, 0.6412], ["O", 0.3712, 0.336, 0.6723], ["O", 0.9422, 0.3605, 0.7972], ["O", 0.952, 0.7932, 0.6747], ["O", 0.6221, 0.8028, 0.9643], ["O", 0.9718, 0.7355, 0.7769], ["N", 0.994, 0.3052, 0.6676], ["P", 0.5621, 0.6275, 0.7556], ["O", 0.0112, 0.9008, 0.9211], ["P", 0.4336, 0.7952, 0.7336], ["N", 0.1602, 0.4559, 0.7644], ["P", 0.0752, 0.3457, 0.7366], ["O", 0.6039, 0.307, 0.7672], ["Al", 0.7725, 0.9396, 0.7352], ["O", 0.5778, 0.1591, 0.8844], ["N", 0.9226, 0.348, 0.7194], ["Al", 0.1833, 0.0113, 0.8431], ["P", 0.8206, 0.7002, 0.694], ["O", 0.9086, 0.0969, 0.8076], ["N", 0.5746, 0.7741, 0.7416], ["O", 0.3709, 0.7458, 0.6195], ["O", 0.4685, 0.2069, 0.7119], ["Al", 0.3363, 0.5655, 0.8468], ["Al", 0.1595, 0.6342, 0.9422], ["O", 0.0881, 0.4392, 0.9261], ["P", 0.9061, 0.0089, 0.8804], ["N", 0.1597, 0.0597, 0.803], ["Al", 0.4848, 0.3124, 0.7406], ["O", 0.3069, 0.5469, 0.658], ["O", 0.1165, 0.6333, 0.7973], ["P", 0.0304, 0.0464, 0.9308], ["O", 0.0758, 0.5778, 0.6872], ["N", 0.3373, 0.1615, 0.6208], ["O", 0.3467, 0.1643, 0.8577], ["O", 0.319, 0.0087, 0.915], ["N", 0.7565, 0.9397, 0.864], ["O", 0.2236, 0.9344, 0.7617], ["Al", 0.5209, 0.0127, 0.6851], ["O", 0.1105, 0.699, 0.908], ["P", 0.0103, 0.3255, 0.6345], ["P", 0.5711, 0.2385, 0.7965], ["P", 0.6971, 0.1705, 0.6354], ["O", 0.9898, 0.5067, 0.9648]]}, "definitions": "The barrier for holes is the channel's valence edge less the insulator's, and that for electrons is the insulator's conduction edge less the channel's. By our own rule, the glass's valence edge passes over one filled level for every 20 anions, which in oxides usually puts it 0.2 to 0.7 eV under the highest, and with nitrogen can put it further. Its conduction edge passes over up to as many empty levels that are spread over fewer than ten atoms.", "run_times": ["r²SCAN and HSE06 on the channel's crystal (8 atoms): 8 s on 16 vCPUs (Intel Xeon).", "melt, quench and vibrations of the glass with PET-MAD, 6 runs (119 atoms): 1,850 to 2,402 s each on 4 vCPUs (AMD EPYC).", "r²SCAN relaxation of the glass in the DFT code, with no result: 1,349 s on 16 vCPUs (Intel Xeon).", "r²SCAN relaxation of the glass in the DFT code, 5 runs (119 atoms): 199 to 255 s each on 16 vCPUs (AMD EPYC, Intel Xeon).", "levels of the glass in the DFT code, once with HSE06 and twice with dielectric-dependent PBE0, 5 runs (119 atoms): 127 to 495 s each on 16 vCPUs (AMD EPYC, Intel Xeon).", "melt and quench of the insulator on the channel with PET-MAD, 10 runs (298 atoms): 1,329 to 3,364 s each on 16 vCPUs (AMD EPYC).", "r²SCAN relaxation of the stack in the DFT code, 10 runs (394 atoms): 224 to 762 s each on 16 vCPUs (AMD EPYC, Intel Xeon)."]}